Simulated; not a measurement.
{"formula": "C4H14N2O10S2V", "space_group": "P-1", "property": "Bader charges", "method": {"name": "r²SCAN+U+rVV10 (U = 1 eV on V), with Bader's analysis of the density", "program": "our DFT code", "known_error": "In our tests on over 100 crystals, our DFT code's and VASP's mean charges of an element differed by 0.01 e in the median, and by about 0.3 e at most, in perchlorates, where our DFT code's match a calculation with all the electrons."}, "notes": ["Sites are numbered by element in the order of the structure's list, and are given only where an element's atoms differ by 0.05 e or more.", "A Bader charge is not an oxidation state: in a salt it's usually smaller, and in an alloy it also counts how the atoms share the space.", "Our own script averages the atoms' charges, and gives any maximum of the density on a bond between two like atoms of a non-metal or metalloid to those atoms.", "The remaining notes are on the crystal's structure and ground state.", "r²SCAN+U+rVV10 can choose the wrong magnetic order, or give one to a crystal that really has none.", "A U can give moments to a compound with one d electron that really has none, as it does the metal SrVO₃, and VO₂, whose ions really pair."], "caution": "The crystal's structure or ground state is in some doubt; see the notes after the results.", "structure": {"cell": {"a": 6.217, "b": 6.961, "c": 15.356, "alpha": 90.02, "beta": 91.25, "gamma": 115.89}, "sites": [["N", "2i", 0.0177, 0.1229, 0.0771], ["N", "2i", 0.1577, 0.5675, 0.5747], ["H", "2i", -0.0021, 0.7572, 0.3928], ["H", "2i", 0.0183, 0.2571, 0.1063], ["H", "2i", 0.0291, 0.0241, 0.1254], ["H", "2i", 0.0613, 0.601, 0.6211], ["H", "2i", 0.1558, 0.307, 0.5071], ["H", "2i", 0.2256, 0.8705, 0.0173], ["H", "2i", 0.2269, 0.303, 0.9748], ["H", "2i", 0.2805, 0.8749, 0.5222], ["H", "2i", 0.2457, 0.0521, 0.6977], ["H", "2i", 0.3197, 0.5922, 0.6035], ["H", "2i", 0.3232, 0.6844, 0.4564], ["H", "2i", 0.3567, 0.0341, 0.9254], ["H", "2i", 0.3892, 0.252, 0.0607], ["H", "2i", 0.5074, 0.0592, 0.6994], ["V", "2i", 0.4422, 0.5717, 0.2324], ["C", "2i", 0.034, 0.3375, 0.5487], ["C", "2i", 0.1994, 0.7109, 0.4985], ["C", "2i", 0.2139, 0.9867, 0.9722], ["C", "2i", 0.2275, 0.1823, 0.0198], ["O", "2i", 0.0051, 0.11, 0.3566], ["O", "2i", 0.0683, 0.7999, 0.1617], ["O", "2i", 0.1348, 0.5842, 0.8633], ["O", "2i", 0.1278, 0.5626, 0.2647], ["O", "2i", 0.2417, 0.4242, 0.7407], ["O", "2i", 0.2824, 0.2459, 0.2364], ["O", "2i", 0.3699, 0.0646, 0.3588], ["O", "2i", 0.3904, 0.4192, 0.3738], ["O", "2i", 0.4115, 0.1312, 0.7203], ["O", "2i", 0.4368, 0.5948, 0.1298], ["S", "2i", 0.045, 0.4104, 0.7996], ["S", "2i", 0.2574, 0.2024, 0.3325]], "relaxed_in": "r²SCAN+U+rVV10 (U = 1 eV on V)", "starting_structure": "a measured one from the Crystallography Open Database"}, "values": {"mean_charges_e": {"N": -1.11, "H": 0.3, "V": 2.14, "C": 0.28, "O": -1.34, "S": 4.07}, "charges_of_unlike_sites_e": {"H1": 0.13, "H2": 0.52, "H3": 0.52, "H4": 0.49, "H5": 0.08, "H6": 0.09, "H7": 0.1, "H8": 0.1, "H9": 0.66, "H10": 0.51, "H11": 0.09, "H12": 0.1, "H13": 0.11, "H14": 0.67, "O1": -1.42, "O2": -1.42, "O3": -1.41, "O4": -1.39, "O5": -1.4, "O6": -1.38, "O7": -1.42, "O8": -1.42, "O9": -1.27, "O10": -0.82}, "mean_basin_volumes_Å3": {"N": 10.2, "H": 4.3, "V": 7.5, "C": 7.8, "O": 16.4, "S": 3.5}}, "ground_state": {"method": "r²SCAN+U+rVV10", "program": "our DFT code", "energy_above_hull_meV_per_atom": 114, "magnetic_order": "ferromagnetic", "kind_of_order_is_decided_in_this_method": false}, "notes_on_the_results": {"notes": ["The basins leave out 3% of the cell, where the density is under 0.001 electrons per bohr³.", "The remaining notes are on the crystal's structure and ground state.", "The magnetic order is undecided, since the lowest states are too close to rank with confidence.", "The gap depends on the order: in r²SCAN+U+rVV10 and on the same k-points, another state, with opposed spins and no net moment, has a gap that is 0.17 eV wider."]}, "run_times": {"this_property": ["Our DFT code, r²SCAN+U+rVV10 single point with Bader charges (66 atoms, 72 k-points, spin-polarised): 2.5 min on 16 vCPUs (AMD EPYC)."]}}